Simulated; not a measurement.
{"property": "adsorption energy", "adsorbate": "WCl6", "adsorbate_name": "tungsten hexachloride", "adsorbate_formula": "Cl6W", "surface": "bare anatase TiO₂(101)", "series": ["Adsorption of compounds of W on bare anatase TiO₂(101), changing the ligands", "Adsorption of WCl6 on bare oxides, changing the oxide"], "definition": "The energy of the slab with one adsorbate, less those of the relaxed clean slab and the free adsorbate, so that a negative one means binding. It has no zero-point, thermal or spin–orbit term.", "method": "Plane-wave PAW DFT, with a dipole correction and Gaussian smearing of 0.01 eV, extrapolated to none. r²SCAN+rVV10 relaxed the slabs at a cutoff of 570 eV with the Γ point. rev-vdW-DF2, RPBE-D3, HSE06-D3 and ωB97M-V are self-consistent single points on those structures, at 510 eV (570 for ωB97M-V). D3 is the dftd3 library's, with zero damping for RPBE and Becke–Johnson damping for HSE06. The free adsorbate is in a box, at Γ. The DFT code's cutoffs are the middle of a smooth edge, and its single points have its search for lower electronic states. The slab's runs have no spin, and that with the adsorbate was tested for a magnetic state.", "slab": "The slab was cut from the bulk crystal, with 4 corrugated layers, of which the lowest is held. Its back is bare and relaxed. Its cell has 96 O and 48 Ti, and one adsorbate on one side, which is 0.86 per nm².", "search": "The learned potential PET-MAD with D3 and another learned potential proposed poses from 240 starts and 48 further moves. DFT took a few steps in 9 trials, and went on to relax 3. The search was for the whole molecule, and didn't look for its reactions, whose products may lie much lower. Starts were put in contact, so a barrier may lie between the gas and a structure here.", "known_errors": "Against 25 measured energies of small molecules on bare MgO, TiO₂ and ZnO, r²SCAN+rVV10 passed our check. It missed them by 0.12 eV on average (20% of their mean), always binding too strongly, and changes between like cases by 0.08 eV (23%). The other methods' errors in the energies were 9% in rev-vdW-DF2, 17% in RPBE-D3, 24% in HSE06-D3 and 19% in ωB97M-V. None of those adsorbates had Cl or W, so this case counts as unchecked. In 76 adsorptions of molecules on silicon and, less often, its oxide and nitride, mostly weak ones, the mean differences from our values corrected to CCSD(T) were 8% (0.05 eV) for r²SCAN+rVV10, 10% for rev-vdW-DF2, 12% for ωB97M-V, 15% for RPBE-D3 and 17% for HSE06-D3. In 70 random cases, two searches that were at least as thorough as this one differed by over 0.05 eV in five (by up to 1.2 eV, or about 50%), and in a sixth only one of them found a minimum with the molecule whole. So a lower structure is missed in a few per cent or more. In 25 cases, 1.3 to 2 times the area moved the energy by 0.02 eV on average (1%), and 0.19 at most. In 27 cases on nine crystalline faces, a slab half as thick again moved it by 0.01 eV on average (1%) and 0.08 at most, but on rutile TiO₂(110) the thickness moved it by up to 0.3 eV (12%).", "adsorption_energy_eV": {"r²SCAN+rVV10": -0.79, "rev-vdW-DF2": -0.62, "RPBE-D3": -0.65, "HSE06-D3": -1.03, "ωB97M-V": -0.81}, "agreement": "The 5 functionals agree on the sign. They span 0.41 eV, or 52% of r²SCAN+rVV10's value.", "lower_product_from_another_start": {"about": "So in r²SCAN+rVV10 the whole adsorbate is at best metastable. The barrier to this wasn't calculated and may be high, and other products may lie lower.", "binding": "It is split into Cl5W (bonded to the surface's O and Ti) and Cl (bonded to the surface's Ti). Within the adsorbate 1 W–Cl bond opened. Within the slab 1 Ti–O bond opened.", "energy_from_the_same_zero_eV": {"r²SCAN+rVV10": -1.8, "rev-vdW-DF2": -1.39, "RPBE-D3": -1.38, "HSE06-D3": -2.23, "ωB97M-V": -2.03}}, "log10_of_the_desorption_rate_per_s": {"about": "Only an estimate, which takes the binding energy for the barrier. Its prefactor of 1e16 per second is assumed, and could be off by two or three powers of ten. Each 0.1 eV of error in the energy is about another, and r²SCAN+rVV10 mostly binds too strongly, so the true rate is probably higher, and may lie outside the range. A reaction may come first.", "150 °C": {"r²SCAN+rVV10": 7, "range_over_the_functionals": [4, 9]}, "300 °C": {"r²SCAN+rVV10": 9, "range_over_the_functionals": [7, 11]}}, "in_r²SCAN+rVV10": {"geometry": {"about": "A bond here is a distance within 0.4 Å of the sum of two covalent radii, or 0.3 Å with H.", "binding": "2 of its Cl are each bonded to 1 Ti of the surface.", "bonds_to_the_surface": {"adsorbate Cl (which had bonds to 1 W) to surface Ti (which had bonds to 5 O)": {"ang": [2.92, 2.92], "bond_index_ICOBI": [0.12, 0.12]}}, "height_of_its_lowest_Cl_over_the_outermost_O_ang": 1.81, "its_most_changed_bonds_free_and_adsorbed_ang": {"W–Cl": [[2.291, 2.252], [2.291, 2.328], [2.291, 2.328], [2.291, 2.282]]}, "largest_move_in_the_slab_but_for_H_ang": {"O": 0.09}, "shortest_distance_to_its_periodic_images_ang": 6.23}, "parts_of_the_energy_eV": {"straining_the_slab": 0.04, "straining_the_adsorbate": 0.04, "between_its_periodic_images_without_the_slab": 0.0, "joining_the_two_in_those_shapes": -0.87}, "rVV10's_term_within_the_whole_eV": -0.47, "bader_charges_e": {"net_on_the_adsorbate's_atoms": 0.01, "at_its_closest_bonds_before_and_after": {"adsorbate Cl (which had bonds to 1 W)": [-0.42, -0.46], "surface Ti (which had bonds to 5 O)": [2.29, 2.3]}}, "dipole_of_the_free_adsorbate_debye": 0.0, "shift_of_the_vacuum_level_on_adsorption_eV": -0.47, "structure": {"about": "In Å, from the slab's nearest atom, with z along the outward normal.", "cell_ang": [[11.325, 0.0, 0.0], [0.0, 10.247, 0.0], [0.0, 0.0, 34.0]], "adsorbate": ["W -1.90 -0.58 4.16", "Cl -0.23 -1.21 2.65", "Cl -3.51 -0.03 5.67", "Cl -1.90 1.49 3.27", "Cl -0.28 -0.02 5.67", "Cl -3.56 -1.21 2.65", "Cl -1.89 -2.75 4.91"], "nearest_atoms_of_the_slab": ["Ti 0.00 0.00 0.00", "Ti -3.79 0.00 0.00", "O -3.79 1.62 0.85", "O -0.01 1.62 0.85", "O -1.90 -0.47 0.10", "O -5.68 -0.51 0.20", "O 1.89 -0.51 0.20", "O -3.79 -1.95 -0.59", "O 0.00 -1.95 -0.59", "O -1.90 -3.50 0.82", "O -5.67 -3.51 0.84", "O 1.88 -3.51 0.84", "Ti -1.90 -2.33 -0.61"]}}, "orbital_levels_from_the_vacuum_eV": {"about": "A thin slab's edges differ from a thick crystal's, and may be those of either face. An empty level within 1.2 eV of the vacuum is left out.", "r²SCAN+rVV10": {"clean_slab_over_the_whole_zone": {"highest_filled": -7.73, "lowest_empty": -4.96}, "free_adsorbate": {"highest_filled": -8.13, "lowest_empty": -5.73}, "clean_slab_on_the_mesh": {"highest_filled": -7.85, "lowest_empty": -4.96}, "with_the_adsorbate_on_the_mesh": {"highest_filled": -7.38, "lowest_empty": -5.82, "shares_of_those_on_the_adsorbate": [0.0, 0.98]}}, "HSE06": {"clean_slab_over_the_whole_zone": {"highest_filled": -8.46, "lowest_empty": -4.55}, "free_adsorbate": {"highest_filled": -8.75, "lowest_empty": -5.55}, "clean_slab_on_the_mesh": {"highest_filled": -8.58, "lowest_empty": -4.55}, "with_the_adsorbate_on_the_mesh": {"highest_filled": -8.07, "lowest_empty": -5.63, "shares_of_those_on_the_adsorbate": [0.0, 0.98]}}}, "runs_below": "They are those on the slab with its adsorbate, and any that ran out of memory. The references' had like inputs, and are left out with their warnings. The first steps were stopped after six on purpose, which the DFT code can call a failure.", "run_times": ["relaxations with a learned potential, and not DFT (151 atoms): 38 s on one shared H100.", "search for poses with the learned potential PET-MAD-S 1.6.0 and D3 (151 atoms): 1,086 s on 16 vCPUs (Intel Xeon).", "r²SCAN+rVV10 first steps from several poses in the DFT code, 3 runs (151 atoms): 302 to 438 s each on 8 vCPUs (AMD EPYC, Intel Xeon).", "r²SCAN+rVV10 relaxation, 2 runs (151 atoms): 73 to 319 s each on 8 vCPUs (AMD EPYC, Intel Xeon).", "r²SCAN+rVV10 single point, 2 runs (151 atoms): 337 to 353 s each on 8 vCPUs (AMD EPYC, Intel Xeon).", "rev-vdW-DF2 and RPBE single points, 2 runs (151 atoms): 48 to 101 s each on 8 vCPUs (AMD EPYC, Intel Xeon).", "HSE06 single point, 2 runs (151 atoms): 630 to 633 s each on 8 vCPUs (AMD EPYC).", "run in the DFT code that needed more memory, 2 runs: 930 to 1,273 s each on 8 vCPUs (AMD EPYC).", "ωB97M-V single point, 2 runs (151 atoms): 1,101 to 1,887 s each on 16 vCPUs (AMD EPYC, Intel Xeon)."]}